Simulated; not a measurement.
{"formula": "Ac2H4Se", "space_group": "R-3m", "property": "orbital make-up of the electronic states", "method": {"name": "r²SCAN, with Löwdin's projections of the states", "program": "our DFT code", "known_error": "In our tests on 61 crystals, our DFT code and VASP agreed within 0.05 eV on a centre and 1 point on a share nine times in ten, but another choice of orbitals often changes a share by 10 to 60% of itself, and typically moves a centre by 0.1 eV, or by 0.3 for an early metal's d and 0.7 for a metal's p."}, "notes": ["Our DFT code projects the states on free atoms' orbitals, made orthogonal by Löwdin's method, and our own script averages over energy, so counts and shares are approximate.", "A shell's centre is the mean energy of the middle 80% of its filled states, over all its element's atoms, and its marks are the means around their 10% and 90% points. Its count includes its share of the bonds, so a formally empty shell has one too.", "Energies are from the valence-band top, and states are counted down to −12 eV, or −17 for Ac 6d and Se 4p. A shell may have gaps between its marks, so its centre is a mean and needn't be a level. Weight in a distant band can pull a mark far out, and the centre too.", "The shares of the highest filled and the lowest empty state are means over any states that are degenerate with them. Those within 0.3 eV can differ, since a flatter band nearby can outweigh that state.", "The rest of the states lies in shells that aren't named, such as most elements' outer s, or in no orbital, as between the atoms. Most metals' empty p shells aren't projected on, so their neighbours' counts and shares take in part of that weight.", "The d shell of Ac is wide enough to take in part of the neighbours' states, so its weight in the filled states can be too high.", "The f shell of Ac is empty in the free atom, so its count is mixed in from other states, and its weight in the filled states depends much on the projection.", "r²SCAN puts the empty f levels of Ac too low, so their share of the lowest empty states can be too high.", "These states are calculated without spin–orbit coupling, which would split Se 4p.", "The remaining notes are on the crystal's structure and ground state.", "The gap in r²SCAN is typically 20 to 30% too narrow, by our tests."], "structure": {"cell": {"a": 4.235, "c": 23.565}, "sites": [["Ac", "6c", 0, 0, 0.2435], ["H", "6c", 0, 0, 0.1362], ["H", "6c", 0, 0, 0.4326], ["Se", "3a", 0, 0, 0]], "relaxed_in": "r²SCAN", "starting_structure": "a calculated one from the Alexandria database"}, "values": {"filled_shells": {"Ac 6d": {"electrons_per_atom": 1.8, "centre_eV": null, "lower_mark_eV": null, "upper_mark_eV": -1.0}, "Ac 5f": {"electrons_per_atom": 0.4, "centre_eV": -1.42, "lower_mark_eV": -5.2, "upper_mark_eV": -0.6}, "H 1s": {"electrons_per_atom": 1.1, "centre_eV": -1.8, "lower_mark_eV": -3.3, "upper_mark_eV": -0.8}, "Se 4p": {"electrons_per_atom": 4.5, "centre_eV": -1.4, "lower_mark_eV": -2.8, "upper_mark_eV": -0.8}}, "shares_within_0.3_eV_of_the_valence_band_top_percent": {"H 1s": 54, "Ac 5f": 21, "Se 4p": 17, "Ac 6d": 7, "the rest": 2}, "shares_within_0.3_eV_of_the_conduction_band_bottom_percent": {"Ac 6d": 67, "Ac 5f": 20, "Se 4p": 5, "H 1s": 3, "the rest": 5}, "shares_of_the_highest_filled_state_percent": {"H 1s": 68, "Ac 5f": 29, "Se 4p": 2, "the rest": 1}, "shares_of_the_lowest_empty_state_percent": {"Ac 6d": 62, "Ac 5f": 22, "Se 4p": 9, "H 1s": 1, "the rest": 6}}, "ground_state": {"method": "r²SCAN", "program": "our DFT code", "energy_above_hull_meV_per_atom": 0, "magnetic_order": "none"}, "notes_on_the_results": {"notes": ["Part of Ac 6d lies far down, among the s bands, which pull its lower mark down to −7.5 eV, and can pull its centre too, which comes out at −1.97 eV, so neither is given as a value."]}, "run_times": {"this_property": ["Our DFT code, r²SCAN single point with density of states (7 atoms, 7×7×7 k-mesh, 15×15×15 k-mesh for the density of states): 15 s on 16 vCPUs (Intel Xeon)."]}}